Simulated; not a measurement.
{"formula": "Ca2Mg3Ag4", "space_group": "Cmce", "property": "optical response and colour of a metal", "method": {"name": "r²SCAN", "program": "dft", "known_error": "In our tests on 21 metals, its reflectance near 633 nm missed the measured one by 4 percentage points in the median, but by 19 to 28 in copper, TiN and AuAl₂, and in an earlier test by 38 in VN."}, "notes": ["The spectrum is that of independent particles, without local fields or spin–orbit coupling. The free electrons' damping isn't calculated, but taken as 0.1 eV. The transitions between bands are smeared by 0.1 eV, and their lifetimes, which would smooth peaks and dips, are left out.", "A reflectance is a flat surface's at normal incidence, and the colour is that of its mirror reflection in daylight. They and ε are means over polarisations. The film is free-standing and has that mean ε, and the sunlight is AM1.5G. The sphere is far smaller than the wavelength, and a value for a range is a mean over photon energy.", "r²SCAN puts the filled d bands of Ag too high, so any transitions from them begin too low, in a true metal by some tenths of an eV.", "The lowest plasmon is taken as the first energy at which ε₁ rises through zero with an ε₂ under 2, or under 5 if that zero is sharp. The strongest peak of energy loss can lie far higher. Over 8 eV ε₁ often grazes zero, so the plasmon can be many eV wide, and another zero could have counted. Its energy hasn't been tested against measurement."], "structure": {"cell": {"a": 6.131, "b": 16.994, "c": 7.753}, "sites": [["Ca", "8f", 0, 0.1008, 0.4041], ["Mg", "4a", 0, 0, 0], ["Mg", "8e", 0.25, 0.2642, 0.25], ["Ag", "8e", 0.25, 0.4303, 0.25], ["Ag", "8f", 0, 0.1674, 0.0163]], "relaxed_in": "r²SCAN", "starting_structure": "a calculated one from the Alexandria database"}, "values": {"unscreened_plasma_energy_of_free_electrons_eV": 4.9, "least_unscreened_plasma_energy_over_polarisations_eV": 4.52, "polarisation_of_plasmon_and_onset": "along c", "lowest_plasmon_eV": 9.31, "interband_onset_eV": null, "reflectance_percent": {"450 nm": 78, "550 nm": 82, "633 nm": 84, "650 nm": 84}, "permittivity_at_633_nm": {"ε1": -17, "ε2": 7.1}, "interband_ε2": {"0.5 eV": 129, "0.75 eV": 66, "1 eV": 32, "1.25 eV": 19, "1.5 eV": 12, "2 eV": 6.4, "3 eV": 2.5, "5 eV": 3.6}, "plasmonic_quality_−ε1/ε2_at_633_nm": 2.4, "colour_CIELAB": {"L*": 93, "a*": 0, "b*": 3, "C*": 3}, "sunlight_absorbed_by_an_opaque_piece_percent": 16, "daylight_through_a_10_nm_film_percent": 43, "width_of_hyperbolic_range_eV": 0.0, "absorption_of_a_small_sphere_in_water_um2_per_um3": {"400 to 700 nm": 27, "700 to 1350 nm": 2.2}, "mean_interband_ε2_from_800_to_2500_nm": 44}, "ground_state": {"method": "r²SCAN", "program": "dft", "energy_above_hull_meV_per_atom": 38, "magnetic_order": "none"}, "notes_on_the_results": {"notes": ["The free electrons' plasma energy is 4.90 eV (4.5 along a, 5.0 along b and 5.2 along c). The plasmon is given for light polarised along c, where the crystal conducts best. That polarisation's ε₁ first rises through zero at 4.38 eV, but with an ε₂ of 2.2 that is too damped to count as a plasmon. With such a loss a zero counts only if its width is under a fifth of its energy, and this one's width is 1.33 eV. The lowest zero that is sharp, or has little loss, is the plasmon at 9.31 eV.", "Up to 8 eV, the mean ε₂ of the transitions between bands has a local peak of 3.7 at 5.2 eV. For light polarised along c, the ε₂ of the transitions between bands is already over 1 at 0.3 eV, the lowest energy that is looked at, so no onset is given. A clear window, in which it stays under 1 just above the plasmon, is looked for only where the plasmon lies under 5 eV.", "At 633 nm, depending on the polarisation, it reflects 84% along a, 85% along b and 83% along c, a contrast of 2 points.", "Between 0.5 and 5 eV, a small sphere of it in water absorbs with its most prominent peak at 3.53 eV, where its cross-section for each volume is 169 μm² per μm³ and ε is −3.4 + 1.8i for the polarisation that absorbs most. The sphere's plasmon needs ε₁ near −3.5 and a small ε₂.", "From 4.38 eV to 5.07 eV, ε₁ is negative for one polarisation and positive for another. But to count as hyperbolic it has to be larger in size than ε₂ in both, and no such range is 0.05 eV wide. Within that stretch it comes nearest at 4.52 eV, where ε is −0.35 + 2.4i along a, −0.88 + 3.1i along b and 0.35 + 2.7i along c."]}, "run_times": {"this_property": ["r²SCAN single point with independent-particle optics (18 atoms, 160 k-points, 80-point k-mesh for the optics, 263 bands, k·p interpolation between the k-points): 42 s on 16 vCPUs (AMD EPYC)."]}}